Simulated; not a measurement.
{"series": "on hydroxylated α-Al₂O₃(0001), with 15.3 bridging OH per nm²: first a precursor of Si binds at O–H and loses Cl as HCl; then the grafted group loses Cl as HCl to another O–H; and in this step the grafted group loses Cl as HCl to another O–H", "what_changes": "the rest of the precursor", "about": "These values are gathered from the members' own records, and the series may have further members that aren't given here. A pair of members is compared in the methods that have both. The methods disagree on it if two put it in opposite orders, each by more than any stated margin, and it's otherwise too close to tell if one is within that margin. Signs are counted likewise. A percentage is null where the mean size is within the margin. Agreement between methods doesn't show that they're right.", "quantities": [{"quantity": "the barrier from the lowest earlier minimum on the surface to the saddle, in eV", "methods_and_checks": ["Plane-wave PAW DFT on slabs in VASP 6.6.1, with no zero-point terms. A learned potential proposed the structures, r²SCAN+rVV10 converged them, and any other method is a single point on those. This sort of step missed our check against measurements. Against 4 measured apparent activation energies, of silanes with silica's OH and of water with Al–CH₃, with zero-point terms added, r²SCAN+rVV10 was off by 0.27 eV on average (31% of their mean size), and too low in 2. On the same structures the error was 0.26 eV (30%) in HSE06-D3(BJ), 0.28 eV (33%) in rev-vdW-DF2, 0.48 eV (56%) in RPBE. Of 5 differences over 0.3 eV between those cases, r²SCAN+rVV10 had the right sign in 3, and was off by 0.45 eV (55%) on average. One reference was measured in supercritical CO₂, and one is our slope through two measured rates. No barrier of a metal precursor, or on a nitride, was checked. As a rough test of energies, one molecule's ligand exchanges in r²SCAN+rVV10 released this share of a whole cycle's measured heat, which includes the film's condensation: 72% for Al₂O₃. These checks, and any counts of repeated searches, are from calculations in our DFT code, another code. On our DFT code's structures for 81 cases, VASP's barriers and energies differed from that code's by a mean 0.016 eV in r²SCAN+rVV10 (1.4% of their mean size), by 0.009 eV or less in HSE06-D3(BJ) and RPBE (under 1%), and by 0.031 eV in rev-vdW-DF2 (3%). In the 38 quickest of 64 cases that were repeated whole, r²SCAN+rVV10's values differed by a median 0.013 eV (1%). But three of those searches ended with another path or site, and had values up to fourfold, or 1.5 eV, apart. RPBE has no dispersion term, so can put a state that dispersion binds, as it does a large adsorbed molecule, far too high. The methods' agreement is therefore also counted without it."], "members": [{"member": "SiCl₄", "note": "Its own record lists a doubt. A form of the product in the next hollow, for which the graft has to give up one of its two anchors, lies 1.00 eV lower in r²SCAN+rVV10, and isn't counted.", "r²SCAN+rVV10": 0.42, "HSE06-D3(BJ)": 0.39, "rev-vdW-DF2": 0.38, "RPBE": 0.31}, {"member": "Si₂Cl₆", "note": "Its own record lists a doubt. Its saddle is very loose, or another motion's.", "r²SCAN+rVV10": 0.73, "HSE06-D3(BJ)": 0.68, "rev-vdW-DF2": 0.65, "RPBE": 0.4}], "agreement": {"margin": 0.03, "all methods but RPBE": {"on_each_member's_sign": {"agree": 2, "disagree": 0}, "on_each_pair's_order": {"agree": 1, "disagree": 0}}, "all methods": {"on_each_member's_sign": {"agree": 2, "disagree": 0}, "on_each_pair's_order": {"agree": 1, "disagree": 0}}, "HSE06-D3(BJ) against r²SCAN+rVV10": {"on_each_member's_sign": {"agree": 2, "disagree": 0}, "on_each_pair's_order": {"agree": 1, "disagree": 0}, "mean_difference": -0.04, "mean_absolute_difference_as_percent_of_the_mean_size": 7.0, "mean_absolute_difference_in_changes_between_members_as_percent_of_their_mean_size": 6.5}, "rev-vdW-DF2 against r²SCAN+rVV10": {"on_each_member's_sign": {"agree": 2, "disagree": 0}, "on_each_pair's_order": {"agree": 1, "disagree": 0}, "mean_difference": -0.06, "mean_absolute_difference_as_percent_of_the_mean_size": 10.4, "mean_absolute_difference_in_changes_between_members_as_percent_of_their_mean_size": 12.9}, "RPBE against r²SCAN+rVV10": {"on_each_member's_sign": {"agree": 2, "disagree": 0}, "on_each_pair's_order": {"agree": 1, "disagree": 0}, "mean_difference": -0.22, "mean_absolute_difference_as_percent_of_the_mean_size": 38.3, "mean_absolute_difference_in_changes_between_members_as_percent_of_their_mean_size": 71.0}}}, {"quantity": "the largest rise on the whole way from the reactants to the products, any desorption included, in eV", "methods_and_checks": ["Plane-wave PAW DFT on slabs in VASP 6.6.1, with no zero-point terms. A learned potential proposed the structures, r²SCAN+rVV10 converged them, and any other method is a single point on those. This sort of step missed our check against measurements. Against 4 measured apparent activation energies, of silanes with silica's OH and of water with Al–CH₃, with zero-point terms added, r²SCAN+rVV10 was off by 0.27 eV on average (31% of their mean size), and too low in 2. On the same structures the error was 0.26 eV (30%) in HSE06-D3(BJ), 0.28 eV (33%) in rev-vdW-DF2, 0.48 eV (56%) in RPBE. Of 5 differences over 0.3 eV between those cases, r²SCAN+rVV10 had the right sign in 3, and was off by 0.45 eV (55%) on average. One reference was measured in supercritical CO₂, and one is our slope through two measured rates. No barrier of a metal precursor, or on a nitride, was checked. As a rough test of energies, one molecule's ligand exchanges in r²SCAN+rVV10 released this share of a whole cycle's measured heat, which includes the film's condensation: 72% for Al₂O₃. These checks, and any counts of repeated searches, are from calculations in our DFT code, another code. On our DFT code's structures for 81 cases, VASP's barriers and energies differed from that code's by a mean 0.016 eV in r²SCAN+rVV10 (1.4% of their mean size), by 0.009 eV or less in HSE06-D3(BJ) and RPBE (under 1%), and by 0.031 eV in rev-vdW-DF2 (3%). In the 38 quickest of 64 cases that were repeated whole, r²SCAN+rVV10's values differed by a median 0.013 eV (1%). But three of those searches ended with another path or site, and had values up to fourfold, or 1.5 eV, apart. RPBE has no dispersion term, so can put a state that dispersion binds, as it does a large adsorbed molecule, far too high. The methods' agreement is therefore also counted without it."], "members": [{"member": "SiCl₄", "note": "Its own record lists a doubt. A form of the product in the next hollow, for which the graft has to give up one of its two anchors, lies 1.00 eV lower in r²SCAN+rVV10, and isn't counted.", "r²SCAN+rVV10": 0.67, "HSE06-D3(BJ)": 0.65, "rev-vdW-DF2": 0.58, "RPBE": 0.31}, {"member": "Si₂Cl₆", "note": "Its own record lists a doubt.", "r²SCAN+rVV10": 1.09, "HSE06-D3(BJ)": 1.07, "rev-vdW-DF2": 0.99, "RPBE": 0.4}], "agreement": {"margin": 0.03, "all methods but RPBE": {"on_each_member's_sign": {"agree": 2, "disagree": 0}, "on_each_pair's_order": {"agree": 1, "disagree": 0}}, "all methods": {"on_each_member's_sign": {"agree": 2, "disagree": 0}, "on_each_pair's_order": {"agree": 1, "disagree": 0}}, "HSE06-D3(BJ) against r²SCAN+rVV10": {"on_each_member's_sign": {"agree": 2, "disagree": 0}, "on_each_pair's_order": {"agree": 1, "disagree": 0}, "mean_difference": -0.02, "mean_absolute_difference_as_percent_of_the_mean_size": 2.3, "mean_absolute_difference_in_changes_between_members_as_percent_of_their_mean_size": 0.0}, "rev-vdW-DF2 against r²SCAN+rVV10": {"on_each_member's_sign": {"agree": 2, "disagree": 0}, "on_each_pair's_order": {"agree": 1, "disagree": 0}, "mean_difference": -0.095, "mean_absolute_difference_as_percent_of_the_mean_size": 10.8, "mean_absolute_difference_in_changes_between_members_as_percent_of_their_mean_size": 2.4}, "RPBE against r²SCAN+rVV10": {"on_each_member's_sign": {"agree": 2, "disagree": 0}, "on_each_pair's_order": {"agree": 1, "disagree": 0}, "mean_difference": -0.525, "mean_absolute_difference_as_percent_of_the_mean_size": 59.7, "mean_absolute_difference_in_changes_between_members_as_percent_of_their_mean_size": 78.6}}}, {"quantity": "the reaction energy, in eV", "methods_and_checks": ["Plane-wave PAW DFT on slabs in VASP 6.6.1, with no zero-point terms. A learned potential proposed the structures, r²SCAN+rVV10 converged them, and any other method is a single point on those. This sort of step missed our check against measurements. Against 4 measured apparent activation energies, of silanes with silica's OH and of water with Al–CH₃, with zero-point terms added, r²SCAN+rVV10 was off by 0.27 eV on average (31% of their mean size), and too low in 2. On the same structures the error was 0.26 eV (30%) in HSE06-D3(BJ), 0.28 eV (33%) in rev-vdW-DF2, 0.48 eV (56%) in RPBE. Of 5 differences over 0.3 eV between those cases, r²SCAN+rVV10 had the right sign in 3, and was off by 0.45 eV (55%) on average. One reference was measured in supercritical CO₂, and one is our slope through two measured rates. No barrier of a metal precursor, or on a nitride, was checked. As a rough test of energies, one molecule's ligand exchanges in r²SCAN+rVV10 released this share of a whole cycle's measured heat, which includes the film's condensation: 72% for Al₂O₃. These checks, and any counts of repeated searches, are from calculations in our DFT code, another code. On our DFT code's structures for 81 cases, VASP's barriers and energies differed from that code's by a mean 0.016 eV in r²SCAN+rVV10 (1.4% of their mean size), by 0.009 eV or less in HSE06-D3(BJ) and RPBE (under 1%), and by 0.031 eV in rev-vdW-DF2 (3%). In the 38 quickest of 64 cases that were repeated whole, r²SCAN+rVV10's values differed by a median 0.013 eV (1%). But three of those searches ended with another path or site, and had values up to fourfold, or 1.5 eV, apart. RPBE has no dispersion term, so can put a state that dispersion binds, as it does a large adsorbed molecule, far too high. The methods' agreement is therefore also counted without it."], "members": [{"member": "SiCl₄", "note": "Its own record lists a doubt. A form of the product in the next hollow, for which the graft has to give up one of its two anchors, lies 1.00 eV lower in r²SCAN+rVV10, and isn't counted.", "r²SCAN+rVV10": 0.67, "HSE06-D3(BJ)": 0.65, "rev-vdW-DF2": 0.58, "RPBE": -0.01}, {"member": "Si₂Cl₆", "note": "Its own record lists a doubt.", "r²SCAN+rVV10": 0.94, "HSE06-D3(BJ)": 0.91, "rev-vdW-DF2": 0.88, "RPBE": 0.12}], "agreement": {"margin": 0.03, "all methods but RPBE": {"on_each_member's_sign": {"agree": 2, "disagree": 0}, "on_each_pair's_order": {"agree": 1, "disagree": 0}}, "all methods": {"on_each_member's_sign": {"agree": 1, "disagree": 0, "too_close_to_tell": 1}, "on_each_pair's_order": {"agree": 1, "disagree": 0}}, "HSE06-D3(BJ) against r²SCAN+rVV10": {"on_each_member's_sign": {"agree": 2, "disagree": 0}, "on_each_pair's_order": {"agree": 1, "disagree": 0}, "mean_difference": -0.025, "mean_absolute_difference_as_percent_of_the_mean_size": 3.1, "mean_absolute_difference_in_changes_between_members_as_percent_of_their_mean_size": 3.7}, "rev-vdW-DF2 against r²SCAN+rVV10": {"on_each_member's_sign": {"agree": 2, "disagree": 0}, "on_each_pair's_order": {"agree": 1, "disagree": 0}, "mean_difference": -0.075, "mean_absolute_difference_as_percent_of_the_mean_size": 9.3, "mean_absolute_difference_in_changes_between_members_as_percent_of_their_mean_size": 11.1}, "RPBE against r²SCAN+rVV10": {"on_each_member's_sign": {"agree": 1, "disagree": 0, "too_close_to_tell": 1}, "on_each_pair's_order": {"agree": 1, "disagree": 0}, "mean_difference": -0.75, "mean_absolute_difference_as_percent_of_the_mean_size": 93.2, "mean_absolute_difference_in_changes_between_members_as_percent_of_their_mean_size": 51.9}}}]}